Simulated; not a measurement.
{"formula": "PbTcI6", "space_group": "C2/m", "property": "effective masses", "method": {"name": "r²SCAN+rVV10 without spin–orbit coupling or phonons, as the bare bands' conductivity masses, averaged over each edge's carriers at 300 K", "program": "The DFT code and BoltzTraP2 26.3.1"}, "notes": ["A carrier's mass is the harmonic mean over directions.", "The distance to the next band is the least at one k-point, among the states within 0.1 eV of the edge.", "Spin–orbit coupling on its heavy atoms can change the masses markedly.", "The moments are held in their order, which a real crystal may have lost at 300 K. Another order, even of nearly the same energy, can halve or double a heavy mass.", "The remaining notes are on the crystal's structure and ground state.", "Without a U, the gap in r²SCAN+rVV10 of a compound with moments on an open d shell can be several times too narrow.", "With spin–orbit coupling a gap in r²SCAN+rVV10 is usually too narrow, so it needn't be nearer the real one than the gap without.", "r²SCAN+rVV10 can choose the wrong magnetic order, or give one to a crystal that really has none."], "caution": "Some of these results are doubtful; see the notes after them.", "structure": {"cell": {"a": 9.004, "b": 11.116, "c": 7.774, "beta": 113.75}, "sites": [["Pb", "2a", 0, 0, 0], ["Tc", "2c", 0, 0, 0.5], ["I", "4i", 0.2725, 0, 0.4267], ["I", "8j", 0.133, 0.1759, 0.7661]], "relaxed_in": "r²SCAN+rVV10", "starting_structure": "a calculated one from the Alexandria database"}, "values": {"electron_mass_mₑ": 6.3, "electron_masses_by_direction_mₑ": {"along b": 5.1, "at 11° from c": 6.1, "at 11° from the normal to the bc plane": 9.0}, "electron_density_of_states_mass_mₑ": 6.4, "effective_density_of_conduction_states_at_300_K_per_cm3": 4.1e+20, "distance_to_the_next_conduction_band_of_its_spin_eV": 0.0, "hole_mass_mₑ": 1.1, "hole_masses_by_direction_mₑ": {"along b": 0.88, "at 5° from a": 1.2, "at 5° from the normal to the ab plane": 1.2}, "hole_density_of_states_mass_mₑ": 1.6, "effective_density_of_valence_states_at_300_K_per_cm3": 5.3e+19, "distance_to_the_next_valence_band_of_its_spin_eV": 0.23}, "ground_state": {"method": "r²SCAN+rVV10", "program": "dft", "energy_above_hull_meV_per_atom": 68, "magnetic_order": "antiferromagnetic"}, "notes_on_the_results": {"notes": ["The magnetic cell is twice as large as the crystal's primitive cell. That folds the bands, so the next band can be the same one, brought from another wavevector.", "The remaining notes are on the crystal's structure and ground state.", "The ground state's band edges weren't searched for again with spin–orbit coupling, so its gap with that may be too wide."], "on_the_method": {"known_error": "We have no test on magnets or on bands as narrow as its electrons', whose masses depend strongly on the functional, and whose real carriers often hop as small polarons."}}, "run_times": {"this_property": ["r²SCAN+rVV10 single point with band energies, 5 runs (16 atoms, 60 k-points, spin-polarised): from 21 s (bands at 27 k-points) to 3.3 min (bands at 195 k-points) on 16 vCPUs, summing to 12 min.", "BoltzTraP2, band interpolation and Boltzmann transport (16 atoms, 20 bands, 447 irreducible k-points): 5 s on 4 vCPUs (Intel Xeon).", "Together these used 3.2 vCPU-hours."]}}